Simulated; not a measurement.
{"formula": "ZnSiN2", "space_group": "I-42d", "property": "second-order optical susceptibility", "method": {"name": "r²SCAN perturbation theory to third order, for the electrons at low frequency with the ions held", "program": "The DFT code, with our own scripts for the figures over directions", "known_error": "In our tests on 17 crystals with gaps over 1.5 eV in r²SCAN, a main entry was typically 15% from the one measured with infrared light and at worst 3 times it, in NaNO₂, and small entries were far rougher."}, "notes": ["The response has local fields but no excitons, and keeps r²SCAN's own gap, which is about 3.9 eV on its k-mesh, though a mesh can miss the band edges.", "d is half of χ⁽²⁾, in Voigt's notation with x, y and z along a, b and c. Symmetry, and Kleinman's at low frequency, gives the entries that aren't listed, and all change sign in the inverted crystal.", "A powder's d is Kurtz and Perry's root mean square over orientations, which ignores phase matching. The largest d is a size, without its sign.", "Miller's ratio is the powder's d over the cube of the mean linear susceptibility.", "The remaining notes are on the crystal's structure and ground state.", "The gap in r²SCAN is typically 20 to 30% too narrow, by our tests."], "structure": {"cell": {"a": 4.441, "c": 8.299}, "sites": [["Zn", "4a", 0, 0, 0], ["Si", "4b", 0, 0, 0.5], ["N", "8d", 0.3062, 0.25, 0.125]], "relaxed_in": "r²SCAN", "starting_structure": "a calculated one from the Alexandria database"}, "values": {"powder_d_pm_per_V": 2.62, "largest_d_with_pump_and_harmonic_polarised_alike_pm_per_V": 3.58, "light_polarised_for_that_d": "at θ = 55° from z and φ = 45° from x", "d_pm_per_V": {"d14": 3.1}, "refractive_indices_for_light_polarised": {"across c": 2.213, "along c": 2.182}, "miller_ratio_pm_per_V": 0.046}, "measured": ["Measured on ZnSiN2 (Pna21): refractive index 2.179 (film, at 676.4 nm, in the basal plane, TE min guided mode, assumed to be n_x).", "Measured on ZnSiN2 (Pna21): refractive index 2.205 (film, at 676.4 nm, along c, TE max guided mode, assumed to be n_z).", "Measured on ZnSiN2 (Pna21): refractive index 2.18 (film, at 676.4 nm, in the basal plane, TM guided mode, assumed to be n_y)."], "ground_state": {"method": "r²SCAN", "program": "dft", "energy_above_hull_meV_per_atom": 7, "magnetic_order": "none"}, "notes_on_the_results": {"notes": ["The remaining notes are on the crystal's structure and ground state.", "The crystal lies 7 meV per atom above another structure of this formula, one from the Materials Project in space group Pna2_1."]}, "run_times": {"this_property": ["r²SCAN DFPT Raman tensors and χ⁽²⁾ with their ground state (8 atoms, 4×4×4 k-mesh, 6×6×6 k-mesh for the density and further k-points of its own for the field's response): 13 s on 16 vCPUs (AMD EPYC)."]}}